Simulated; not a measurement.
{"formula": "Ti2RhPd", "space_group": "P4/mmm", "property": "a calculation that gave no result", "of": {"calculation": "magnetocrystalline anisotropy", "settings": {"functional": "r2SCAN", "self-consistent": false}}, "method": {"name": "magnetocrystalline anisotropy, for the crystal as relaxed in r²SCAN", "program": "dft"}, "notes": ["The remaining notes are on the crystal's structure and ground state.", "r²SCAN can give a metal moments that are too large, or that the real one lacks, and can choose the wrong order."], "structure": {"cell": {"a": 2.872, "c": 7.332}, "sites": [["Ti", "2g", 0, 0, 0.238], ["Rh", "1c", 0.5, 0.5, 0], ["Pd", "1d", 0.5, 0.5, 0.5]], "relaxed_in": "r²SCAN", "starting_structure": "a calculated one from the Alexandria database"}, "ground_state": {"method": "r²SCAN", "program": "dft", "energy_above_hull_meV_per_atom": 30, "magnetic_order": "antiferromagnetic"}, "notes_on_the_results": {"notes": ["The anisotropy is not settled, since the spins' response to spin–orbit coupling could not be solved."]}, "run_times": {"this_calculation": ["r²SCAN single point with force-theorem magnetic anisotropy, stopped by an error (4 atoms, 845 k-points, spin-polarised): 24 s on 16 vCPUs (AMD EPYC)."]}}